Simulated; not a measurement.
{"film": "amorphous In–Zn oxide (In:Zn = 1:3)", "defect": "one added F", "series": "Added F atoms in amorphous In–Zn oxide (In:Zn = 1:3), from site to site", "method": "Plane-wave PAW DFT in our DFT code, at the one k-point (¼, ¼, ¼) and at the film's own fixed lattice. r²SCAN found the structures, with the middle of a smooth cutoff at 330 eV in the searches and then at 540 eV. HSE06, DD-PBE0 and HISS are single points at those structures, at 510 eV. DD-PBE0 has 1/ε∞ = 0.252 of exact exchange, by the film's calculated ε∞, and HISS is a double range-separated hybrid. An even number of electrons was relaxed without spin, and then tested for a lower magnetic state in r²SCAN, but not in the hybrids. \"HSE06, relaxed\" is no single point, but has each structure converged again in HSE06. At each charge DFT relaxed starting structures about the site. Where a first round of those gave a form of the wanted sort, with an even number of electrons, a learned potential proposed more. The lowest form of that sort was taken, which needn't be the lowest in the cell. Where hops were searched, it then settled, step by step, into any lower minimum that it reaches with its charge kept, either over less than 0.2 eV or, if that minimum is no hop away, by a way no higher than its lowest hop. The film wasn't annealed about it. Only the ion F⁻ was searched, between the film's atoms or in the place of an O that it pushes out. The first starts lay within about 3.5 Å of the chosen O, and were followed wherever they relaxed to. A formation energy has the Fermi level at the same method's conduction edge, counts F from ½F₂ at rest, and has Kumagai and Oba's correction for a charge's images. The edges are from a 2×2×2 mesh through Γ. Electrons that spread over more than a quarter of the atoms are the band's, and give no value. Atoms' charges and spins, lengths and harmonic wavenumbers are r²SCAN's, the last with all but the defect's own atoms held. A free energy adds the ideal gases, those atoms' modes and an O₂'s spin states, less the chosen O's three modes for each O of the film that those atoms include or replace, and no other change in the film's vibrations or edges. To see whether the glass itself had relaxed, each of r²SCAN's forms was undone and relaxed, which can miss a gain. A form one hop away wasn't, and may include one. It's the end of a hop that was recorded, and others may end lower. In, Ga and Zn count as bonded to O, F or N within 2.65, 2.35 and 2.5 Å, and to Cl within 0.35 more. Two anions are bonded within 2.1 Å, or 2.3 with Cl. A metal's count of O leaves out an added O₂. Its bond to O is broken or made if it passes that length by 0.15 Å on both sides. Coordinates are in Å from the middle of the defect's anions, or from the O that has most of a lone hole, as are a form's distances to the chosen site and to other forms. The film's change leaves out any atom that is added or taken out, with its bonds.", "film's_making": "The film is modelled by 7 cubic, periodic and stoichiometric cells of 153 atoms, with no surface and no hydrogen of their own. A learned potential cooled each from a melt, at 30 K/ps from 1,900 to 700 K, at no pressure. Most compositions were cooled more slowly, but those like this one then tend to crystallise. 3 more of this film's cells were dropped for beginning to crystallise. r²SCAN relaxed the cells to zero pressure, though a cube keeps a shear stress of about 1 GPa, and aged them: it put a vacancy (neutral, and +2) or a proton at each O, or a hydride beside each metal atom, relaxed, undid that and relaxed again, and kept any form that was over 0.04 eV lower with no O–O or metal–metal bond. A wider search can still find lower ones. A sputtered or ALD film isn't made so, and its structure may differ.", "known_errors": "At 30 sites of ten such defects in three compositions, r²SCAN's search was repeated with up to twice the starts and other random shakes. Of their 55 forms, 51 kept their energy within 0.05 eV. The other four differed by 0.3 to 0.5 eV (20 to 35% of r²SCAN's mean gap), two each way, so a search can miss a lower form. In cells four times as large, relaxed again in r²SCAN at the lower cutoff and with no new search, 55 formation energies moved by 0.13 eV, and 39 levels by 0.12 (root mean squares; both about 9% of that gap). Those of charged added O, of two holes and of two trapped electrons moved by up to 0.5. At the same structures, 16 r²SCAN levels differed in VASP by 0.04 eV, and 47 formation energies by 0.08 (root mean squares; 3 and 6% of that gap).", "lab_check": "No energy or level of this defect in an amorphous film was compared with a measurement, so those and their trends with composition are unchecked. In crystals, the enthalpies of making ZnF₂ and GaF₃ from their metals' oxides and F₂, with O₂ given off, were compared with measured ones, at 298 K and with r²SCAN's harmonic modes. HSE06's were 2.5% off (0.05 eV for each F; a root mean square), within our bar of 0.2 eV, r²SCAN's and DD-PBE0's 3%, and HISS's 6%. HSE06's gap of amorphous InGaZnO₄ is 21% under measured ones, and DD-PBE0's and HISS's are 8 to 9% over.", "cell": {"atoms": "In18 Zn54 O81", "side_Å": 12.42, "film's_density_g/cm³": 6.03}, "site": "cell 7, site 129, an O that was chosen at random, apart from its cell's others", "cell's_gap_eV": {"r²SCAN": 0.84, "HSE06": 1.93, "DD-PBE0": 2.64, "HISS": 2.81, "HSE06, relaxed": 1.99}, "calculated_static_permittivity_in_the_correction": 13.3, "charges": [{"charge": "−1", "starting_structures": "45", "it_is": "a fluoride ion", "its_anions": [{"atom": "F", "its_metals_(and_how_many_O_each_has)": "Zn at 2.03 Å (4 O), Zn at 2.05 Å (4 O)", "Bader_charge_e": -0.8}], "from_the_chosen_site_Å": 5.23, "film's_change": {"furthest_move": "Zn by 0.74 Å", "move_over_0.5_Å": "1 Zn and 2 O", "bonds_broken": "1 Zn–O", "bonds_made": "1 In–O and 1 Zn–O"}, "atoms_within_3.5_Å_xyz": "F 0.00 0.00 0.00; Zn -0.47 1.76 -0.90; Zn 2.02 0.04 -0.31; Zn 0.03 -1.65 1.95; O 1.85 -1.22 1.39; O 1.53 1.60 -1.50; O -1.94 1.84 0.54; O -1.06 -0.34 2.84; O -1.67 1.00 -2.38; In -0.84 1.73 2.44; O 0.53 -1.15 -2.88; O 1.20 2.08 2.18; Zn -3.21 0.69 -0.15; Zn -0.29 -2.71 -1.97; Zn 2.38 0.51 2.38; O -0.84 -3.21 1.03", "its_own_atoms'_wavenumbers_cm⁻¹": [342, 292, 134], "formation_energy_eV": {"r²SCAN": -2.8, "HSE06": -2.84, "DD-PBE0": -3.16, "HISS": -3.54, "HSE06, relaxed": -2.86}, "of_which_the_images'_correction_in_r²SCAN_eV": 0.11, "to_add_for_a_free_energy_eV": {"against": "1 bar of F₂", "100 °C": 0.31}}], "notes": ["At charge −1, this is the form into which it settled while its hops were searched, 0.08 eV under the first search's lowest in r²SCAN."], "note_on_the_runs": "A run of rough relaxations has up to four, with the time of all and the steps of the longest.", "run_times": ["rough r²SCAN relaxations of a search, in our DFT code, 14 runs (153 to 154 atoms): 63 to 2,270 s each on 4 vCPUs (AMD EPYC, Intel Xeon).", "relaxations with a learned potential, and not DFT (154 atoms): 6 s on one shared H100.", "r²SCAN relaxation and single point, in our DFT code, 3 runs (153 to 154 atoms): 247 to 303 s each on 8 vCPUs (AMD EPYC, Intel Xeon).", "single points in HSE06, DD-PBE0, HISS, with the search for lower states, in our DFT code, 2 runs (154 atoms): 36 to 40 s each on one H100.", "HSE06 relaxation and single point, in our DFT code, 2 runs (154 atoms): 21 to 25 s each on one H100.", "r²SCAN force constants by finite differences, in our DFT code, 3 runs (153 to 154 atoms): 167 to 226 s each on 8 vCPUs (AMD EPYC).", "the molecule F₂ in each method, with its modes, in our DFT code (2 atoms): 129 s on 8 vCPUs (AMD EPYC).", "rough r²SCAN relaxations of a search, in our DFT code (153 atoms): 7 s on one H200.", "r²SCAN relaxation and single point, in our DFT code (153 atoms): 12 s on one H200.", "single points in HSE06, DD-PBE0, HISS, with the search for lower states, in our DFT code (153 atoms): 45 s on one H200.", "HSE06 relaxation and single point, in our DFT code (153 atoms): 32 s on one H200.", "single points in r²SCAN, HSE06, DD-PBE0, HISS, with the search for lower states, in our DFT code (153 atoms): 113 s on one H200.", "single points in HSE06, with the search for lower states, in our DFT code (153 atoms): 38 s on one H200."]}